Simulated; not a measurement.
{"material": "amorphous Hf₈₄Ti₁₆ oxide", "nominal_atomic_percent": {"Hf": 28.0, "O": 66.67, "Ti": 5.33}, "how_its_cells_were_made": "The learned potential PET-MAD-S 1.6 cooled 6 melts of about 100 atoms (starting temperature 4100 to 4500 K) at 90 to 98 K/ps, with its pressure corrected to DFT's, to 45% of their starting temperature, and then to 300 K in a few ps. VASP, in r²SCAN+rVV10 without spin, then relaxed each glass's atoms and volume at 0 K. Springs kept the hot anions from pairing. So fast a quench leaves more disorder than a real glass has, and the composition may really crystallise or unmix.", "cell": "Number 6 of 6. One cell's values scatter about the glass's.", "atoms_in_the_cell": {"Hf": 28, "O": 66, "Ti": 5}, "structure": {"method": "A learned potential's quench, last relaxed in r²SCAN+rVV10 by our DFT code.", "cubic_cell_side_angstrom": 10.569, "positions_angstrom": {"Hf": [[0.91, 10.39, 6.31], [6.42, 4.91, 8.8], [7.76, 7.45, 10.21], [9.39, 9.85, 9.46], [4.02, 7.18, 8.56], [3.78, 4.6, 3.2], [5.08, 1.39, 5.44], [6.54, 4.99, 1.39], [0.57, 2.96, 4.31], [0.11, 1.63, 1.21], [3.04, 4.43, 6.58], [2.04, 10.19, 9.05], [0.66, 3.09, 8.6], [8.05, 1.92, 6.93], [0.44, 6.95, 4.86], [8.14, 10.31, 2.21], [4.76, 2.22, 8.69], [9.3, 4.88, 6.27], [5.57, 8.04, 2.41], [7.86, 3.17, 3.67], [3.54, 8.69, 5.42], [2.65, 7.21, 0.99], [5.4, 1.95, 1.78], [2.85, 4.12, 0.04], [2.8, 0.09, 2.91], [0.75, 6.81, 8.76], [6.12, 6.13, 5.89], [6.2, 9.46, 7.43]], "O": [[7.25, 8.06, 6.47], [8.97, 8.82, 0.75], [6.43, 9.57, 1.29], [5.81, 3.74, 2.98], [6.74, 2.4, 5.36], [5.18, 10.0, 5.68], [0.01, 6.39, 6.87], [4.2, 8.97, 3.49], [5.95, 1.16, 10.36], [5.01, 3.86, 10.04], [4.33, 8.37, 0.76], [1.91, 8.93, 2.09], [7.55, 5.45, 7.26], [10.51, 5.01, 4.52], [1.2, 1.16, 7.98], [9.35, 3.41, 7.73], [2.38, 10.29, 4.83], [4.36, 1.38, 3.59], [4.48, 5.21, 5.07], [5.96, 6.88, 9.32], [0.93, 4.97, 9.45], [4.9, 5.25, 7.54], [2.34, 8.15, 9.46], [8.74, 1.0, 8.63], [9.71, 2.65, 2.77], [1.51, 2.57, 0.04], [2.48, 3.76, 4.49], [8.72, 0.8, 0.55], [4.1, 2.57, 6.68], [0.68, 7.32, 0.48], [9.1, 2.98, 5.3], [7.27, 7.0, 1.65], [1.53, 1.64, 2.72], [6.93, 2.93, 8.54], [2.93, 3.46, 8.62], [6.35, 6.97, 4.03], [7.42, 9.24, 9.14], [7.6, 4.96, 4.83], [2.36, 5.37, 1.87], [10.05, 7.35, 2.99], [2.36, 7.21, 4.73], [7.82, 8.96, 3.7], [4.83, 6.11, 2.05], [4.77, 9.19, 8.86], [2.61, 9.45, 7.14], [9.68, 2.92, 10.3], [7.69, 5.34, 10.3], [6.02, 0.96, 7.48], [0.35, 1.36, 5.36], [7.09, 1.3, 2.92], [3.64, 0.76, 9.42], [1.09, 3.83, 6.7], [2.52, 6.27, 7.52], [8.2, 4.9, 2.52], [4.85, 7.7, 6.69], [0.22, 9.36, 8.11], [3.8, 3.22, 1.63], [9.39, 7.45, 9.16], [7.11, 3.04, 0.97], [0.6, 10.46, 10.52], [10.42, 8.92, 5.38], [4.06, 0.37, 1.31], [8.19, 10.5, 6.26], [10.14, 10.32, 2.46], [8.87, 6.94, 5.15], [3.42, 6.01, 10.12]], "Ti": [[8.5, 8.89, 5.41], [8.15, 6.5, 3.51], [0.07, 8.57, 1.74], [8.06, 2.24, 10.09], [5.04, 10.07, 10.53]]}}, "density": {"method": "The volume that VASP's r²SCAN+rVV10 gave after the learned potential's quench.", "known_error": "It was 4% from the measured density (root mean square) in 45 oxide glasses and dense films.", "g_per_cm3": 8.85}, "thermal_conductivity": {"method": "Calculated by the harmonic theory of Allen and Feldman, in r²SCAN+rVV10 without spin, by our plane-wave PAW DFT code. That relaxed the cell's atoms again at its volume, to 0.003 eV/Å, and found its force constants by perturbation theory, at 500 eV and Γ. They were interpolated to 4×4×4 wavevectors, with the long-ranged forces of the Born charges. A mode's diffusivity sums its couplings to the others by the heat flux, and we gave that sum's delta function a Gaussian's standard deviation of 1.2 meV, which is four spacings of the lower half of the modes. The modes have Bose–Einstein statistics, and the structure is frozen at every temperature. Anharmonicity, the long free paths of sound waves, any electrons' heat and a film's interfaces are left out.", "known_error": "It usually reads low, and it failed its check on films. For about 55 bulk oxide glasses at room temperature, it gave a median 0.8 of the measured value, and 0.65 to 1.1 for eight in ten. About a quarter of those were measured as diffusivities, which we multiplied by our own heat capacities. For 19 oxide and nitride films the median was 0.8 too, but that range was 0.5 to 1.6, and it predicted the changes between one laboratory's films no better than assuming none. In–Zn and In–Ga–Zn oxides read 0.45 to 0.75, and no oxide of Hf or Zr could be checked. Other temperatures are nearly unchecked, and the cold values can be much lower still, as Si₃N₄'s was at 100 K.", "at_300_k_w_per_m_k": 0.893, "along_x_y_and_z_at_300_k_w_per_m_k": [0.903, 0.89, 0.887], "by_temperature_w_per_m_k": {"100 K": 0.42, "150 K": 0.591, "200 K": 0.724, "250 K": 0.822, "300 K": 0.893, "400 K": 0.983, "500 K": 1.03, "600 K": 1.06}}, "dielectric_response": {"method": "Perturbation theory in r²SCAN+rVV10 by our DFT code, on a shifted 2×2×2 mesh, with the ions' part from the harmonic modes at Γ. One soft mode can dominate that part in a cell.", "known_error": "These weren't themselves checked against measurements. In 356 oxide cells both constants were a median 2% above those of a method in VASP, whose static constant erred by about 25% against measured oxides. That one was 1.6 to 1.8 times too high for five of nine films with much La or Zr, and only 0.4 to 0.6 of the four highest measured constants, those of Nb₂O₅, SrTa₂O₆, LaLuO₃ and a bismuth borate.", "electronic_dielectric_constant": 4.65, "static_dielectric_constant": 20.5, "mean_born_charges_e": {"Hf": 5.11, "O": -2.54, "Ti": 4.9}}, "run_times": ["r²SCAN+rVV10 relaxation, perturbation theory with a field and Allen–Feldman sums in our DFT code (99 atoms): 900 s on 16 vCPUs (AMD EPYC)."]}